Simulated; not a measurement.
{"formula": "BaMn2AsN2", "space_group": "P-1", "property": "magnetic ground state among collinear orders", "method": {"name": "r²SCAN", "program": "dft", "known_error": "On metals of V to Ni other than oxides and halides in our tests, it told rightly whether a magnet has a net moment or is an antiferromagnet in 82 of 96, made strong magnets' net moments 14% too large on average, and gave moments to 13 of 22 that have no magnetic order. Its competing phases and elements may have used one too. Put on one zero, their energies agreed within 0.13 meV per atom in nine of ten, but about one magnetic run in fifty ended in another state."}, "notes": ["The moments are spins alone, and a site's is that within a sphere whose radius is about 0.4 of its atom's shortest bond.", "A label such as Mn2 counts that element's sites, in the structure's order.", "Plain r²SCAN's moments in the antiferromagnetic metals that we tested were about right where the measured ones are large, but 1 to 2 μB too high where those are about 2 μB or less. Plain r²SCAN also gives moments, small or large, to many metals that have no magnetic order."], "caution": "Some of these results are doubtful; see the notes after them.", "values": {"magnetic_order": "antiferromagnetic", "kind_of_order_is_decided_in_this_method": true, "net_moment_μB_per_formula_unit": 0.0, "site_moments_μB": {"Mn2": [1.93, -1.93], "Mn1": [1.81, -1.81], "As": [0.03, -0.03], "N2": [0.22, -0.22]}}, "structure": {"cell": {"a": 5.216, "b": 6.658, "c": 7.314, "alpha": 108.97, "beta": 94.97, "gamma": 98.5}, "sites": [["Ba", "2i", 0.2477, 0.3077, 0.1604], ["Mn", "2i", 0.0655, 0.1369, 0.6766], ["Mn", "2i", 0.4336, 0.8686, 0.3103], ["As", "2i", 0.2318, 0.7971, 0.575], ["N", "2i", 0.1618, 0.8904, 0.1594], ["N", "2i", 0.3607, 0.3142, 0.7829]], "relaxed_in": "r²SCAN", "starting_structure": "a calculated one from the Alexandria database"}, "ground_state": {"method": "r²SCAN", "program": "dft", "energy_above_hull_meV_per_atom": 187}, "notes_on_the_results": {"notes": ["By their coarse meshes of k-points, the list's energies can be several meV off.", "The crystal's relaxation began in space group P2_1/m with 12 atoms in the primitive cell, and didn't keep that symmetry.", "Spins are parallel out to 2.59 Å, and opposed in half of the Mn1–Mn2 pairs at 2.61 Å and in all of the Mn2–Mn2 pairs at 2.72 Å.", "This is the lowest state found from 33 collinear starts. The list's distances and energies, per Mn, are from rougher runs with fewer k-points, on one structure from earlier in the search, far from the final one. With the two compared states relaxed and with the full k-points, this state lies 35 meV per Mn below parallel spins. The list leaves out further states, from +0.2 up.", "By our own fit to the orders' energies, the couplings compete. So a non-collinear order, which this search leaves out, may be lower.", "The ground state's bands, in r²SCAN, touch or overlap only slightly, and that functional can close a real gap."]}}